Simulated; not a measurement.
{"formula": "SrAg2SiSe4", "space_group": "I222", "property": "Raman spectrum", "method": {"name": "harmonic modes at Γ, from force constants by displacements in r²SCAN+rVV10, and Born charges and Raman tensors by perturbation theory in r²SCAN, with Placzek's formula for a powder's areas at 532 nm and 300 K, off resonance", "program": "The DFT code, with our own scripts for the modes, their symmetries and their areas", "known_error": "In our tests on 40 insulators, half of 110 measured Raman lines were met within 1.4%, and nine in ten within 7%; the line of largest area was the one that is measured strongest in 8 of 10 crystals (whose spectra we took from memory), and no efficiency was set against a measured one."}, "notes": ["Strongest means of largest area. Widths aren't calculated, and a narrow line may stand taller.", "Only a few kinds of bond are examined in naming a mode's motion, so it may also stretch others.", "Stability away from Γ wasn't calculated.", "The remaining notes are on the crystal's structure and ground state.", "r²SCAN+rVV10 puts Cu's and Ag's filled d levels too high, so such a compound's gap is typically 0.6 to 1.1 eV too narrow, and can close."], "caution": "Some of these results are doubtful; see the notes after them.", "structure": {"cell": {"a": 7.057, "b": 7.105, "c": 7.842}, "sites": [["Ag", "4i", 0, 0, 0.3091], ["Sr", "2b", 0.5, 0, 0], ["Si", "2d", 0, 0.5, 0], ["Se", "8k", 0.1868, 0.3097, 0.1624]], "relaxed_in": "r²SCAN+rVV10", "starting_structure": "a calculated one, made by putting other elements into a structure from the Materials Project or the Crystallography Open Database and relaxing it with the learned potential PET-OMat"}, "values": {"lines_allowed_by_symmetry": 21, "strongest_line_cm-1": 223, "strongest_line_percent_of_area": 41, "strongest_line_efficiency_1e-9_per_cm_per_sr": 2200, "total_efficiency_1e-9_per_cm_per_sr": 5400, "lines": [{"frequency_cm-1": 40, "symmetry": "B2", "area_percent_of_strongest": null, "kinetic_energy_and_motion": "Se 43%, Ag 36%, Sr 20%"}, {"frequency_cm-1": 41, "symmetry": "B3", "area_percent_of_strongest": null, "kinetic_energy_and_motion": "Sr 40%, Se 37%, Ag 23%"}, {"frequency_cm-1": 43, "symmetry": "B1", "area_percent_of_strongest": null, "kinetic_energy_and_motion": "Ag 65%, Se 23%"}, {"frequency_cm-1": 62, "symmetry": "B3", "area_percent_of_strongest": 28, "kinetic_energy_and_motion": "Ag 76%, Se 15%"}, {"frequency_cm-1": 62, "symmetry": "A", "area_percent_of_strongest": 37, "kinetic_energy_and_motion": "Ag 99%"}, {"frequency_cm-1": 82, "symmetry": "B2", "area_percent_of_strongest": 2, "kinetic_energy_and_motion": "Sr 38%, Ag 31%, Se 28%; stretches Ag–Se"}, {"frequency_cm-1": 93, "symmetry": "B2", "area_percent_of_strongest": "<1", "kinetic_energy_and_motion": "Ag 57%, Se 24%"}, {"frequency_cm-1": 97, "symmetry": "B3", "area_percent_of_strongest": "<1", "kinetic_energy_and_motion": "Se 56%, Sr 41%"}, {"frequency_cm-1": 112, "symmetry": "A", "area_percent_of_strongest": "<1", "kinetic_energy_and_motion": "Se 100%; bends SiSe₄ groups"}, {"frequency_cm-1": 113, "symmetry": "B1", "area_percent_of_strongest": "<1", "kinetic_energy_and_motion": "Sr 68%, Se 27%"}, {"frequency_cm-1": 117, "symmetry": "B2", "area_percent_of_strongest": "<1", "kinetic_energy_and_motion": "Se 73%"}, {"frequency_cm-1": 144, "symmetry": "B3", "area_percent_of_strongest": 6, "kinetic_energy_and_motion": "Se 57%, Ag 34%; stretches Ag–Se"}, {"frequency_cm-1": 145, "symmetry": "B1", "area_percent_of_strongest": 2, "kinetic_energy_and_motion": "Se 96%; turns SiSe₄ groups"}, {"frequency_cm-1": 153, "symmetry": "A", "area_percent_of_strongest": 40, "kinetic_energy_and_motion": "Se 100%; bends SiSe₄ groups"}, {"frequency_cm-1": 163, "symmetry": "B1", "area_percent_of_strongest": 7, "kinetic_energy_and_motion": "Se 89%; bends SiSe₄ groups"}, {"frequency_cm-1": 191, "symmetry": "B3", "area_percent_of_strongest": 11, "kinetic_energy_and_motion": "Se 68%, Ag 31%; stretches Ag–Se"}, {"frequency_cm-1": 199, "symmetry": "B2", "area_percent_of_strongest": 7, "kinetic_energy_and_motion": "Se 65%, Ag 32%; stretches Ag–Se"}, {"frequency_cm-1": 223, "symmetry": "A", "area_percent_of_strongest": 100, "kinetic_energy_and_motion": "Se 100%; stretches Si–Se symmetrically"}, {"frequency_cm-1": 403, "symmetry": "B1", "area_percent_of_strongest": "<1", "kinetic_energy_and_motion": "Si 84%, Se 16%; stretches Si–Se antisymmetrically"}, {"frequency_cm-1": 405, "symmetry": "B3", "area_percent_of_strongest": 1, "kinetic_energy_and_motion": "Si 82%, Se 18%; stretches Si–Se antisymmetrically"}, {"frequency_cm-1": 415, "symmetry": "B2", "area_percent_of_strongest": "<1", "kinetic_energy_and_motion": "Si 82%, Se 18%; stretches Si–Se antisymmetrically"}], "optical_modes_by_where_symmetry_allows_them": {"Raman": "4A", "Raman and infrared": "5B1 + 6B2 + 6B3"}, "mean_electronic_permittivity": 6.83}, "ground_state": {"method": "r²SCAN+rVV10", "program": "dft", "energy_above_hull_meV_per_atom": 0, "magnetic_order": "none"}, "notes_on_the_results": {"notes": ["Its lines under 50 cm⁻¹ aren't counted among the strongest, in the shares or in the efficiencies. They lie close to the laser's own line, and their areas go nearly as the inverse square of an unsure frequency. As calculated, and in percent of the strongest line above 50 cm⁻¹, those areas are 4 at 40, 2 at 41 and 6 at 43 cm⁻¹.", "In the vibration at 223 cm⁻¹, with the largest move of an atom taken as 0.1 Å, the first-order changes of length include +0.10 Å for Si–Se (2.28 Å long), −0.04 to −0.03 Å for Ag–Se (2.60 to 2.81 Å long, and changing most at 2.81) and −0.06 to 0.00 Å for Sr–Se (3.25 to 3.37 Å long, and changing most at 3.37).", "With a least direct gap of only 0.86 eV in r²SCAN+rVV10, the Raman strengths are rough, and in our test a gap of 1.2 eV gave ZnO the wrong strongest line. They grow fast as a gap narrows, so any error in the gap shows in them, and a laser of 2.33 eV that is near the real gap, or above it, gives other strengths, by resonance.", "Polar modes are given at their transverse frequencies, with only the Raman area that is scattered within about 15 cm⁻¹ of those. Their longitudinal and oblique waves scatter at other frequencies, up to 428 cm⁻¹, and are left out of the lines, the total and the shares."]}, "run_times": {"this_property": ["r²SCAN+rVV10 finite-difference Γ-point phonons with their ground state (8 atoms, 108 k-points): 57 s on 16 vCPUs (AMD EPYC).", "r²SCAN DFPT permittivity and Born charges with their ground state (8 atoms, 108 k-points, 500-point k-mesh for the density and further k-points of its own for the field's response): 49 s on 16 vCPUs (AMD EPYC).", "r²SCAN DFPT Raman tensors and χ⁽²⁾ with their ground state (8 atoms, 4×4×4 k-mesh, 9×9×9 k-mesh for the density and further k-points of its own for the field's response): 8.0 min on 16 vCPUs (AMD EPYC).", "Together these used 2.6 vCPU-hours."]}}